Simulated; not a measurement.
{"formula": "RbNaInF5", "space_group": "C2/c", "property": "band gap", "method": {"name": "HSE06, without phonons or spin–orbit coupling, but for the values that name the coupling", "program": "dft"}, "notes": ["Coordinates of k are in the reciprocal axes of the conventional cell."], "values": {"band_gap_eV": 7.19, "gap_type": "indirect", "valence_top_at": "zone-boundary point k = (0.5, 0.5, 0)", "conduction_bottom_at": "Γ", "least_direct_gap_eV": 7.25, "least_direct_gap_at": "Γ", "band_gap_with_spin_orbit_eV": 7.19}, "structure": {"cell": {"a": 7.158, "b": 10.484, "c": 8.038, "beta": 108.89}, "sites": [["Rb", "4e", 0, 0.3348, 0.25], ["Na", "4e", 0, 0.6814, 0.25], ["In", "4a", 0, 0, 0], ["F", "4e", 0, 0.062, 0.25], ["F", "8f", 0.0883, 0.1833, 0.5843], ["F", "8f", 0.2074, 0.4463, 0.9356]], "relaxed_in": "r²SCAN", "starting_structure": "a calculated one from the Alexandria database"}, "ground_state": {"method": "r²SCAN", "program": "dft", "energy_above_hull_meV_per_atom": 43, "band_gap_eV": 5.88, "magnetic_order": "none"}, "notes_on_the_results": {"notes": ["Spin–orbit coupling doesn't change the gap in r²SCAN on this structure, and so is taken not to change HSE06's."], "on_the_method": {"known_error": "In our tests on 19 halides to which it gave over 6 eV, HSE06 was 2 eV narrower than the measured gap on average."}}, "run_times": {"this_property": ["HSE06 single point with band energies (16 atoms, 3×3×3 k-mesh, bands at 5 k-points): 23 s on 16 vCPUs (Intel Xeon).", "r²SCAN+SOC single point with band energies (16 atoms, 45 k-points, with a search for the band edges over many further k-points): 22 s on 16 vCPUs (Intel Xeon).", "Together these used 12 vCPU-minutes.", "Of these, the runs added for a study of the band edges with spin–orbit coupling (methods run: r²SCAN+SOC) used 5.9 vCPU-minutes.", "A calculation may also rest on runs that weren't added for it."]}}